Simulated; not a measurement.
{"formula": "NiCrTe3", "space_group": "R-3", "property": "Bader charges", "method": {"name": "r²SCAN, with Bader's analysis of the density", "program": "our DFT code", "known_error": "In our tests on over 100 crystals, our DFT code's and VASP's mean charges of an element differed by 0.01 e in the median, and by about 0.3 e at most, in perchlorates, where our DFT code's match a calculation with all the electrons."}, "notes": ["A Bader charge is not an oxidation state: in a salt it's usually smaller, and in an alloy it also counts how the atoms share the space.", "Our own script averages the atoms' charges, and gives any maximum of the density on a bond between two like atoms of a non-metal or metalloid to those atoms.", "Electrons between the atoms, as in an electride, count as an atom's unless the density has a maximum there.", "The values leave out spin–orbit coupling.", "The remaining notes are on the crystal's structure and ground state.", "r²SCAN can give a metal moments that are too large, or that the real one lacks, and can choose the wrong order."], "structure": {"cell": {"a": 6.875, "c": 17.444}, "sites": [["Ni", "6c", 0, 0, 0.1585], ["Cr", "6c", 0, 0, 0.3434], ["Te", "18f", 0.0114, 0.3535, 0.4188]], "relaxed_in": "r²SCAN", "starting_structure": "a calculated one from the Alexandria database"}, "values": {"mean_charges_e": {"Ni": 0.29, "Cr": 0.95, "Te": -0.41}, "mean_basin_volumes_Å3": {"Ni": 12.8, "Cr": 12.5, "Te": 31.2}}, "ground_state": {"method": "r²SCAN", "program": "our DFT code", "energy_above_hull_meV_per_atom": 92, "magnetic_order": "ferromagnetic"}, "run_times": {"this_property": ["Our DFT code, r²SCAN single point with Bader charges (10 atoms, 392 k-points, spin-polarised): 27 s on 16 vCPUs (AMD EPYC)."]}}